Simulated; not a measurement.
{"formula": "CsTl2ZnF5", "space_group": "I4/mcm", "property": "spin–orbit splittings at the band edges", "method": {"name": "r²SCAN with spin–orbit coupling", "program": "dft", "known_error": "In our tests on 11 semiconductors with no atom heavier than tellurium, r²SCAN's split-off energies were typically 5% under the measured ones (in Carrier and Wei, arXiv:cond-mat/0403409), while its gaps are usually too narrow, and its spin splittings have had only one test against measurement (Sakano et al., arXiv:1205.3005)."}, "notes": ["The bands, and so the gap, were made self-consistent with spin–orbit coupling, with no atom moved.", "The crystal has an inversion, which with time reversal keeps every level twofold, so no band's spins are split.", "Coordinates of k are in the reciprocal axes of the conventional cell.", "The remaining notes are on the crystal's structure and ground state.", "Without spin–orbit coupling, the gap in r²SCAN of a halide of Tl or Pb is typically about 10% too narrow."], "structure": {"cell": {"a": 7.532, "c": 12.436}, "sites": [["Cs", "4a", 0, 0, 0.25], ["Tl", "8h", 0.1869, 0.6869, 0], ["Zn", "4b", 0, 0.5, 0.25], ["F", "4c", 0, 0, 0], ["F", "16l", 0.1412, 0.6412, 0.3434]], "relaxed_in": "r²SCAN", "starting_structure": "a calculated one from the Alexandria database"}, "values": {"r²SCAN_gap_without_the_coupling_eV": 3.45, "r²SCAN_gap_with_the_coupling_eV": 3.35, "valence_top_at": "Γ", "conduction_bottom_at": "zone-boundary point k = (0, 0, 1)", "valence_spin_splitting_meV": 0, "valence_spin_splitting_coefficient_α_eV_Å": 0, "conduction_spin_splitting_meV": 0, "conduction_spin_splitting_coefficient_α_eV_Å": 0}, "ground_state": {"method": "r²SCAN", "program": "dft", "energy_above_hull_meV_per_atom": 43, "magnetic_order": "none"}, "notes_on_the_results": {"notes": ["Without the coupling, neither edge is a threefold level that lies clear of the other bands, so no split-off energy is given."]}, "run_times": {"this_property": ["r²SCAN+SOC single point with band energies (18 atoms, 3×3×3 k-mesh, with a search for the band edges over many further k-points): 17 s on 16 vCPUs (Intel Xeon)."]}}